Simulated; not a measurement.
{"formula": "SrCaI2Br2", "space_group": "C2/m", "property": "one free layer's structure and bands, and the energy to peel it off the crystal", "method": {"name": "r²SCAN+rVV10, with HSE06 for the gap that is marked so", "program": "dft", "known_error": "In our tests its exfoliation energies lay within the wide scatter of measurements for three crystals and 35% under the one measurement for a fourth, the gaps of 11 monolayers were on average a fifth narrower than tunnelling spectra give on a substrate (which itself narrows them), and the ionisation energies of three dichalcogenides were within 0.15 eV of the usual values on a substrate, so that with the narrow gaps their affinities came out 0.4 to 0.6 eV too large, while wide-gap BN's ionisation energy was 1.5 eV too small. Those tests were all without HSE06."}, "notes": ["The layer's other figures leave out spin–orbit coupling.", "The shortest contact between the crystal's layers is I–Br.", "The layer was relaxed with about 14 Å of vacuum between its images, keeping its symmetry, and wasn't tested for distortions or unstable vibrations. Its cell is converged to about 0.3% by its stress, with any steps made between relaxations in fixed cells.", "The space group and the ground state are the bulk crystal's, as are the sizes of the errors in the later notes, though their warnings about the method hold for the layer too.", "The remaining notes are on the crystal's structure and ground state.", "The gap of a halide in r²SCAN+rVV10 is typically 25 to 35% too narrow, by our tests.", "With spin–orbit coupling a gap in r²SCAN+rVV10 is usually too narrow, so it needn't be nearer the real one than the gap without."], "caution": "Some of these results are doubtful; see the notes after them.", "values": {"exfoliation_energy_meV_per_Å2": 8.8, "exfoliation_energy_meV_per_atom": 51, "exfoliation_energy_from_a_better_stacking_meV_per_Å2": 9.6, "layer_band_gap_eV": 4.8, "layer_gap_is_direct": true, "layer_valence_top_at": "Γ", "layer_conduction_bottom_at": "Γ", "layer_band_gap_hse06_eV": 5.48, "layer_band_gap_with_spin_orbit_eV": 4.55, "layer_ionisation_energy_eV": 7.27, "layer_electron_affinity_eV": 2.47, "layer_magnetic_order": "none", "layer_thickness_between_outermost_nuclei_Å": 3.7, "layer_strain_when_freed_percent": {"least": -0.3, "greatest": 0.1}, "layer_spacing_in_the_crystal_Å": 6.71, "shortest_contact_between_layers_Å": 4.12}, "structure": {"free_layer": {"layer_group_in_its_standard_setting": "p2/m11", "cell": {"a": 4.508, "b": 7.755, "gamma": 90.0}, "columns": ["element", "x", "y", "height_Å"], "atoms": [["Sr", 0.0, 0.0, 0.0], ["Ca", 0.5, 0.5, 0.0], ["I", 0.0, 0.3494, -1.849], ["I", 0.0, 0.6506, 1.849], ["Br", 0.5, 0.8196, -1.499], ["Br", 0.5, 0.1804, 1.499]], "relaxed_in": "r²SCAN+rVV10"}, "bulk_crystal": {"cell": {"a": 15.292, "b": 4.503, "c": 7.777, "beta": 118.59}, "sites": [["Sr", "2a", 0, 0, 0], ["Ca", "2d", 0, 0.5, 0.5], ["I", "4i", 0.1363, 0, 0.7787], ["Br", "4i", 0.3878, 0, 0.713]], "relaxed_in": "r²SCAN+rVV10", "starting_structure": "a calculated one, made by putting other elements into a structure from the Materials Project or the Crystallography Open Database and relaxing it with the learned potential PET-OMat"}}, "ground_state": {"method": "r²SCAN+rVV10", "program": "dft", "energy_above_hull_meV_per_atom": 42, "magnetic_order": "none"}, "notes_on_the_results": {"notes": ["By an estimate from runs of rigid layers, the crystal would gain 0.8 meV/Å² by sliding its layers to another stacking.", "Where the edges lie is less sure than the gap, since other valleys may come close.", "In HSE06, by the DFT code, at the same positions and without spin–orbit coupling, the layer's gap is 5.48 eV, direct or nearly so. The crystal's gap in HSE06 is 4.91 eV.", "In the DFT code's r²SCAN+rVV10, the layer's gap is 4.55 eV with spin–orbit coupling and 4.80 eV without."]}, "run_times": {"this_property": ["r²SCAN+rVV10 single point, 12 runs (6 atoms): from 9 s to 18 s (both of those: 60 k-points) on 4 vCPUs (Intel Xeon), summing to 2.3 min.", "r²SCAN+rVV10 relaxation in a fixed cell, 6 runs (6 atoms, 15 k-points, cell with vacuum): from 17 s (4 steps) to 22 s (5 steps) on 4 vCPUs (Intel Xeon), summing to 1.9 min.", "r²SCAN+rVV10 single point with band energies, 2 runs (6 atoms, 15 k-points, bands at 44 k-points, cell with vacuum): 11 to 12 s each on 16 vCPUs (Intel Xeon).", "r²SCAN+rVV10 single point with band energies, 2 runs (6 atoms, 15 k-points, cell with vacuum): 37 s (bands at 16 k-points) and 44 s (bands at 22 k-points) on 4 vCPUs (Intel Xeon).", "HSE06 single point with band energies, 2 runs (6 atoms): 13 s (36 k-points, bands at 3 k-points) and 34 s (12 k-points, bands at 7 k-points, cell with vacuum) on 16 vCPUs (Intel Xeon).", "r²SCAN+rVV10+SOC single point with band energies, 2 runs (6 atoms, 15 k-points, cell with vacuum): 9 s (with a search for the band edges over many further k-points) and 13 s (bands at 10 k-points) on 16 vCPUs (Intel Xeon).", "Together these used 47 vCPU-minutes."]}}